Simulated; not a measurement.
{"material": "amorphous Si₆₈H₃₂ at 1.842 g/cm³", "nominal_atomic_percent": {"H": 32.0, "Si": 68.0}, "how_its_cells_were_made": "Learned potentials (NEPs) cooled 6 melts of about 131 atoms (starting temperature 2200 to 2400 K) at 4.8 to 21 K/ps, at the stated density. Of several coolings of each, the amorphous one of lowest energy was annealed by the learned potential PET-MAD. The amorphous ones were 6 from NEP89. VASP, in r²SCAN+rVV10 without spin, then relaxed each glass's atoms at 0 K. Springs hindered gas molecules from forming while it was hot. The density is an input. So fast a quench leaves far more dangling bonds than a real film has, and the composition may really crystallise or unmix.", "caution": "Some of these results are doubtful; see the notes after them.", "cell": "Number 4 of 6. One cell's values scatter about the glass's.", "atoms_in_the_cell": {"H": 42, "Si": 89}, "structure": {"method": "A learned potential's quench, last relaxed in r²SCAN+rVV10 by our DFT code.", "cubic_cell_side_angstrom": 13.184, "positions_angstrom": {"H": [[12.27, 12.34, 3.49], [2.78, 5.03, 0.86], [10.28, 0.14, 9.11], [1.29, 0.93, 3.14], [3.41, 1.38, 12.9], [7.49, 0.41, 12.73], [10.11, 12.39, 4.52], [2.22, 0.7, 9.17], [6.41, 0.53, 2.87], [1.05, 3.36, 1.23], [12.27, 6.06, 1.56], [0.75, 2.76, 6.9], [4.78, 4.24, 1.16], [2.01, 12.72, 11.69], [12.78, 4.64, 7.24], [9.31, 10.77, 0.27], [12.9, 2.53, 4.03], [6.8, 5.49, 12.99], [5.14, 2.81, 11.32], [12.78, 1.13, 9.51], [12.09, 12.81, 7.72], [11.02, 1.48, 4.32], [6.71, 11.69, 4.53], [6.61, 10.77, 1.91], [11.23, 2.77, 10.31], [8.15, 3.15, 1.03], [9.48, 1.2, 2.5], [4.84, 1.1, 9.8], [12.42, 11.54, 11.85], [1.12, 11.24, 2.78], [12.19, 5.98, 12.7], [3.56, 11.91, 10.06], [9.07, 1.48, 10.2], [8.93, 11.12, 2.17], [11.31, 4.0, 0.56], [5.47, 1.52, 0.88], [11.13, 2.97, 2.43], [12.01, 10.58, 1.07], [2.83, 0.02, 4.51], [3.58, 0.45, 1.92], [1.89, 3.12, 12.26], [12.98, 11.33, 8.42]], "Si": [[2.97, 11.61, 11.4], [1.66, 9.67, 11.05], [5.2, 10.31, 1.64], [11.76, 10.67, 8.97], [8.77, 1.28, 7.04], [2.08, 5.39, 5.65], [0.11, 7.72, 8.06], [6.66, 5.29, 9.88], [11.19, 8.69, 12.16], [6.16, 11.97, 8.19], [5.74, 0.97, 4.13], [12.75, 6.26, 9.79], [3.88, 6.74, 5.19], [4.88, 11.63, 12.81], [4.32, 0.62, 0.62], [2.76, 10.06, 7.0], [7.32, 8.43, 8.17], [8.62, 4.27, 9.14], [11.59, 4.43, 6.36], [9.61, 7.66, 8.34], [7.51, 8.47, 12.47], [0.55, 7.12, 5.85], [5.39, 7.95, 1.4], [10.62, 7.06, 10.44], [4.03, 3.06, 8.12], [5.68, 6.78, 8.44], [1.64, 4.31, 11.41], [1.17, 1.41, 6.4], [5.64, 5.81, 6.37], [3.38, 6.71, 9.04], [11.87, 9.87, 5.31], [4.25, 7.48, 12.48], [6.58, 10.1, 9.59], [6.93, 6.92, 4.81], [8.09, 1.96, 9.18], [0.54, 6.27, 11.94], [8.53, 3.57, 4.17], [6.83, 12.66, 11.75], [5.46, 3.53, 6.27], [6.7, 8.94, 5.97], [2.42, 4.79, 7.89], [4.35, 9.02, 5.59], [5.16, 6.59, 3.26], [9.49, 5.2, 11.22], [0.56, 4.18, 9.3], [9.8, 11.93, 8.9], [12.3, 0.37, 6.47], [8.32, 12.12, 7.02], [2.93, 0.94, 7.87], [12.56, 10.24, 11.12], [11.56, 12.13, 4.78], [3.6, 5.59, 11.09], [12.31, 5.84, 4.51], [7.77, 8.08, 1.59], [5.5, 9.35, 11.61], [5.57, 4.47, 2.4], [8.73, 9.9, 3.01], [4.02, 12.15, 7.11], [7.85, 4.22, 2.04], [0.29, 6.17, 2.44], [10.21, 2.21, 3.32], [2.09, 8.71, 8.88], [4.06, 10.45, 3.69], [6.22, 0.57, 9.77], [7.78, 10.77, 5.05], [1.94, 8.04, 12.76], [11.96, 9.1, 1.29], [9.26, 9.94, 12.22], [9.2, 6.13, 1.69], [10.34, 6.64, 3.69], [8.83, 5.7, 5.15], [2.48, 3.8, 3.91], [12.13, 2.43, 9.17], [1.02, 9.42, 5.36], [4.92, 3.81, 10.24], [11.38, 8.96, 7.48], [10.8, 8.9, 3.39], [4.14, 12.55, 4.8], [0.97, 8.35, 1.72], [4.69, 3.08, 4.08], [1.1, 1.99, 4.16], [9.68, 5.5, 7.34], [10.72, 5.25, 0.01], [7.23, 2.18, 5.55], [1.8, 9.98, 3.23], [7.48, 6.21, 11.87], [1.77, 4.52, 1.82], [8.35, 11.27, 10.6], [11.01, 2.21, 7.03]]}}, "density": {"method": "It's an input.", "g_per_cm3": 1.84}, "pressure": {"method": "The static pressure at that density, in r²SCAN+rVV10 by our DFT code.", "known_error": "It was within 1.5 GPa of VASP's in 19 films. It depends on the quench, and isn't a prediction of a deposited film's stress.", "gpa": 0.2}, "thermal_conductivity": {"method": "Calculated by the harmonic theory of Allen and Feldman, in r²SCAN+rVV10 without spin, by our plane-wave PAW DFT code. That relaxed the cell's atoms again at its volume, to 0.003 eV/Å, and found its force constants by perturbation theory, at 500 eV and the k-point (¼, ¼, ¼). They were interpolated to 4×4×4 wavevectors. The long-ranged forces of the Born charges are left out in this cell, where the filled and empty levels at that k-point, which may be a defect's, lie within 0.5 eV, and the levels there are smeared by 0.05 eV. A mode's diffusivity sums its couplings to the others by the heat flux, and we gave that sum's delta function a Gaussian's standard deviation of 1.1 meV, which is four spacings of the lower half of the modes. The modes have Bose–Einstein statistics, and the structure is frozen at every temperature. Anharmonicity, the long free paths of sound waves, any electrons' heat and a film's interfaces are left out.", "known_error": "It failed its check, and can read far too low. For 17 films of silicon nitride, silicon and carbon at room temperature, it gave a median 0.7 of the measured value, and 0.4 to 1.0 for eight in ten. It told them apart no better than one constant does. Hydrogenated silicon came out at a third of the measured value, and a bulk diamond-like carbon at under a tenth. Three carbon films read 0.8 to 1.5 at room temperature, and 0.4 to 0.9 at 100 K.", "at_300_k_w_per_m_k": 0.483, "along_x_y_and_z_at_300_k_w_per_m_k": [0.523, 0.42, 0.505], "by_temperature_w_per_m_k": {"100 K": 0.297, "150 K": 0.381, "200 K": 0.432, "250 K": 0.463, "300 K": 0.483, "400 K": 0.506, "500 K": 0.517, "600 K": 0.524}}, "notes_on_the_results": {"caution": ["Some or all of this glass's cells have partly unmixed, into domains about as wide as a cell. So the values can depend on the cell's size, and needn't be a uniform glass's."]}, "run_times": ["r²SCAN+rVV10 relaxation, perturbation theory and Allen–Feldman sums in our DFT code (131 atoms): 2,112 s on 16 vCPUs (AMD EPYC)."]}